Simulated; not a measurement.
{"material": "amorphous SiO₂/largely crystalline HfO₂ with an oxide layer of 50% Ga and 50% Lu", "family": "dipole layers between amorphous silica and largely crystalline hafnia", "design": {"dopant": "Ga", "codopant": "Lu", "share": 50}, "added_cations_1e14_per_cm2": {"Ga": 3.63, "Lu": 3.63}, "method": "Learned potentials made this structure. NEP89 quenched the two films, and PET-MAD relaxed them, and then, with every mass set to 25 u, melted the middle of the stack at 5000 K, held it at 3200 K for 4.5 ps, cooled it to 1400 K in 9 ps and then to 100 K, and relaxed it. r²SCAN at 500 eV (PAW, Γ point, dipole correction) then relaxed it for up to 12 steps, towards 0.12 eV/Å. Atoms tagged 0 stayed where the potentials put them, and those tagged 2 moved as one body. The undoped stacks' and crystalline oxides' values were calculated beforehand in the DFT code, with the same PAW files. A threshold shift is the vacuum step of a blank, which is the same stack with a layer of HfO₂, less this stack's.", "check_against_measurements": "This method missed its check: for six elements, differences between mean shifts were 0.32 V off, where 0.25 was allowed and predicting no change gives 0.44. That supports a large change's direction, and not its size. The other quantities are unchecked. No measured shift was compared for Ga. No measured shift was compared for Lu.", "limits": "There is no silicon channel, gate metal or fixed charge, and the layer was put at the interface by hand. The potentials have no explicit long-range electrostatics. PET-MAD's energies favour large dipoles more than r²SCAN's do, so it probably exaggerates differences between layers. The slab's free faces can set its gap. The melt's height is fixed by an assumed volume for each oxide, which the added thickness mostly repeats.", "note": "This is one small glass. Its step scatters from glass to glass by 0.6 to 1.2 V, depending on the layer, so only the mean of many is a prediction. A state's shares are as the DFT code divides it among the atoms, and another division would give other shares.", "zero_of_the_shifts": "The blank only adds HfO₂ to HfO₂, which should shift nothing, yet its vacuum step lies 0.26 ± 0.05 V from that of the stack with no layer, for an unknown cause. So the zero of these shifts is unsure by about that much, and those from the blank were mostly more negative than the measured ones.", "threshold_shift_of_all_cells_V": {"mean": 0.022, "standard_error": 0.071, "cells": 127, "mean_from_the_stack_with_no_layer": 0.288}, "r2SCAN": {"vacuum_step_hafnia_less_silica_eV": -0.598, "slab_gap_eV": 4.093, "highest_filled_state_shares": {"O": 0.88, "Si": 0.0, "Hf": 0.01, "Ga": 0.03, "Lu": 0.08}, "lowest_empty_state_shares": {"O": 0.64, "Si": 0.12, "Hf": 0.11, "Ga": 0.03, "Lu": 0.09}, "threshold_shift_V": -0.691, "largest_force_left_eV_per_angstrom": 0.139, "dopants": {"Ga": {"effective_coordination_number": 4.31, "oxygen_bond_angstrom": 1.881, "share_of_its_oxygens_on_Si": 0.06, "share_of_its_oxygens_on_Hf": 0.88}, "Lu": {"effective_coordination_number": 4.78, "oxygen_bond_angstrom": 2.176, "share_of_its_oxygens_on_Si": 0.39, "share_of_its_oxygens_on_Hf": 0.61}}, "Si_O_Si_bridges": 44, "oxygens_on_one_Si": 8, "O_O_bonds": 0}, "structure_from_the_learned_potentials": {"cell_angstrom": [10.5, 10.5, 29.0], "elements": "O O O Si O Si Si Si Si O O O Si O O Si O O Si O Si O O Si O Si O Si O Si O O O O O Si O O Si O Si O O O O O O Si O O O O O O O Si O Si Si Si Si O Si O O O O O Si O O O O Hf O Hf Hf O O O O O O O O O Hf Hf O O O Hf O Hf O O O O Hf O Hf O O O Hf O Hf Hf O O O O Hf Hf Hf O Hf Hf O Hf O O O Hf Hf Hf O O O Hf O Hf O O O O O O O O Hf O O O Ga O Ga Lu O O Ga O Lu O O O O Lu O O O O Ga Lu", "tags": "10100111100101111100001100001000111111010101001000010001111010110101010022122122122221112121112222212211211121221221111211112212122111212111122211111111111111111111", "positions_angstrom": [[2.845, 5.334, 10.281], [8.64, 5.703, 7.703], [2.383, 9.853, 9.219], [5.654, 4.928, 6.893], [6.681, 10.021, 9.002], [6.041, 0.994, 9.307], [0.594, 3.918, 11.967], [3.284, 4.823, 11.758], [1.607, 4.822, 9.37], [6.353, 4.644, 8.339], [8.553, 8.902, 7.584], [0.563, 2.361, 12.378], [1.719, 0.686, 8.684], [8.03, 0.474, 12.653], [5.967, 8.003, 12.008], [9.285, 7.077, 14.986], [7.093, 1.678, 10.35], [0.669, 10.387, 12.417], [2.967, 1.622, 6.114], [2.766, 3.223, 5.803], [8.082, 9.222, 9.082], [2.188, 3.916, 8.172], [7.962, 7.821, 10.083], [1.377, 1.145, 11.65], [8.873, 7.211, 5.555], [7.969, 4.474, 8.549], [9.904, 9.843, 5.543], [2.728, 4.519, 6.757], [9.754, 4.648, 12.437], [0.227, 0.651, 6.084], [0.451, 7.987, 6.925], [4.494, 1.259, 5.621], [7.63, 3.189, 12.34], [9.218, 9.921, 9.961], [8.381, 4.429, 10.091], [2.39, 8.308, 9.604], [1.282, 1.418, 10.064], [0.259, 6.336, 15.14], [8.563, 2.838, 6.162], [2.936, 1.158, 12.136], [8.208, 5.837, 6.132], [5.596, 1.532, 12.566], [2.876, 1.287, 7.709], [4.636, 1.148, 10.147], [8.455, 3.114, 7.775], [5.592, 3.574, 6.027], [4.097, 3.441, 11.585], [9.53, 8.482, 6.371], [0.432, 0.506, 7.7], [6.58, 5.996, 6.084], [1.726, 0.815, 5.422], [1.066, 7.98, 10.466], [4.114, 5.325, 7.018], [0.811, 6.047, 8.711], [7.326, 1.817, 5.746], [6.925, 7.045, 11.052], [4.035, 6.109, 12.382], [4.317, 1.82, 11.597], [4.665, 7.214, 11.352], [1.43, 6.865, 7.459], [7.175, 1.648, 11.998], [1.761, 5.754, 6.308], [8.296, 4.507, 11.713], [0.652, 4.006, 10.36], [8.563, 4.352, 5.476], [5.634, 6.412, 10.273], [5.712, 1.647, 7.86], [3.645, 8.171, 10.626], [5.797, 2.002, 6.289], [1.313, 6.956, 17.875], [2.737, 7.598, 8.089], [9.898, 2.016, 5.78], [8.19, 3.183, 21.764], [9.664, 10.182, 23.149], [1.466, 9.162, 15.028], [9.666, 3.182, 23.149], [1.827, 8.432, 22.046], [4.548, 8.716, 19.58], [0.46, 4.93, 23.516], [2.94, 6.682, 21.761], [7.546, 10.354, 17.909], [5.661, 6.684, 21.567], [8.519, 1.434, 23.577], [3.268, 4.932, 23.575], [8.188, 6.686, 21.765], [1.989, 10.231, 18.182], [5.863, 3.049, 19.379], [2.924, 8.26, 18.611], [0.459, 8.433, 23.52], [6.188, 5.498, 17.452], [5.66, 10.183, 21.568], [6.059, 10.133, 19.391], [4.405, 6.665, 15.321], [10.419, 6.813, 19.284], [0.413, 3.182, 21.561], [5.708, 1.432, 23.524], [2.942, 3.183, 21.761], [8.519, 8.435, 23.578], [4.414, 3.181, 23.151], [4.154, 3.588, 18.268], [7.077, 1.434, 22.053], [3.267, 1.433, 23.574], [9.719, 4.767, 18.9], [8.824, 8.348, 15.977], [7.079, 4.933, 22.051], [7.079, 1.318, 15.493], [5.885, 6.799, 19.231], [0.423, 10.293, 19.449], [0.411, 10.181, 21.562], [7.18, 3.037, 17.839], [0.411, 6.683, 21.562], [8.52, 4.935, 23.576], [0.689, 0.316, 14.56], [7.075, 8.434, 22.054], [1.829, 4.931, 22.046], [5.121, 3.558, 15.045], [4.675, 4.972, 16.262], [3.022, 1.524, 17.997], [6.616, 4.921, 19.915], [4.411, 10.182, 23.152], [8.501, 6.727, 18.342], [9.144, 7.968, 13.556], [1.563, 3.114, 17.848], [8.179, 4.933, 17.333], [1.828, 1.433, 22.045], [9.664, 6.683, 23.149], [9.802, 1.424, 18.749], [5.708, 4.932, 23.521], [2.616, 5.049, 16.502], [4.412, 6.681, 23.151], [5.663, 3.182, 21.567], [8.425, 1.535, 17.011], [7.045, 8.402, 19.984], [9.507, 0.472, 15.588], [3.266, 8.432, 23.573], [9.714, 8.793, 18.858], [0.459, 1.433, 23.517], [6.946, 1.428, 20.006], [1.609, 4.878, 19.882], [1.645, 1.541, 19.954], [0.286, 3.139, 19.428], [2.939, 10.183, 21.762], [8.188, 10.184, 21.765], [5.707, 8.432, 23.526], [8.155, 8.512, 17.711], [6.219, 8.128, 17.607], [5.173, 8.245, 16.031], [7.808, 9.833, 14.474], [1.924, 4.573, 12.648], [9.41, 3.37, 16.575], [2.74, 4.876, 18.437], [7.62, 5.942, 12.0], [2.119, 7.274, 15.683], [3.503, 8.564, 16.783], [8.313, 5.851, 15.546], [5.905, 9.337, 14.882], [1.44, 1.998, 15.163], [9.974, 8.768, 11.512], [1.424, 8.415, 20.005], [3.913, 6.356, 18.719], [4.634, 1.163, 19.104], [3.99, 1.224, 16.356], [5.376, 1.815, 15.412], [0.857, 3.834, 15.865]]}, "structure_after_r2SCAN": {"cell_angstrom": [10.5, 10.5, 29.0], "elements": "O O O Si O Si Si Si Si O O O Si O O Si O O Si O Si O O Si O Si O Si O Si O O O O O Si O O Si O Si O O O O O O Si O O O O O O O Si O Si Si Si Si O Si O O O O O Si O O O O Hf O Hf Hf O O O O O O O O O Hf Hf O O O Hf O Hf O O O O Hf O Hf O O O Hf O Hf Hf O O O O Hf Hf Hf O Hf Hf O Hf O O O Hf Hf Hf O O O Hf O Hf O O O O O O O O Hf O O O Ga O Ga Lu O O Ga O Lu O O O O Lu O O O O Ga Lu", "tags": "10100111100101111100001100001000111111010101001000010001111010110101010022122122122221112121112222212211211121221221111211112212122111212111122211111111111111111111", "positions_angstrom": [[2.873, 5.341, 10.258], [8.64, 5.703, 7.703], [2.321, 9.858, 9.28], [5.654, 4.928, 6.893], [6.681, 10.021, 9.002], [6.062, 0.999, 9.284], [0.663, 3.958, 11.971], [3.348, 4.873, 11.733], [1.625, 4.835, 9.362], [6.353, 4.644, 8.339], [8.553, 8.902, 7.584], [0.703, 2.399, 12.419], [1.719, 0.686, 8.684], [8.259, 0.608, 12.341], [6.014, 8.068, 11.973], [9.574, 7.431, 14.686], [7.103, 1.818, 10.23], [0.831, 10.467, 12.281], [2.967, 1.622, 6.114], [2.766, 3.223, 5.803], [8.082, 9.222, 9.082], [2.188, 3.916, 8.172], [7.991, 7.848, 10.056], [1.504, 1.223, 11.567], [8.873, 7.211, 5.555], [7.969, 4.474, 8.549], [9.904, 9.843, 5.543], [2.728, 4.519, 6.757], [9.837, 4.683, 12.457], [0.227, 0.651, 6.084], [0.451, 7.987, 6.925], [4.494, 1.259, 5.621], [7.699, 3.286, 12.27], [9.247, 9.986, 9.848], [8.444, 4.513, 10.076], [2.441, 8.295, 9.599], [1.388, 1.555, 10.01], [0.561, 6.7, 14.724], [8.563, 2.838, 6.162], [3.031, 1.271, 12.157], [8.208, 5.837, 6.132], [5.738, 1.662, 12.548], [2.876, 1.287, 7.709], [4.691, 1.14, 10.183], [8.455, 3.114, 7.775], [5.592, 3.574, 6.027], [4.192, 3.512, 11.547], [9.53, 8.482, 6.371], [0.432, 0.506, 7.7], [6.58, 5.996, 6.084], [1.726, 0.815, 5.422], [1.171, 7.896, 10.485], [4.114, 5.325, 7.018], [0.811, 6.047, 8.711], [7.326, 1.817, 5.746], [7.0, 7.097, 11.077], [4.033, 6.195, 12.34], [4.419, 1.899, 11.59], [4.739, 7.259, 11.317], [1.43, 6.865, 7.459], [7.312, 1.766, 11.852], [1.761, 5.754, 6.308], [8.384, 4.606, 11.699], [0.691, 4.022, 10.376], [8.563, 4.352, 5.476], [5.725, 6.391, 10.314], [5.712, 1.647, 7.86], [3.759, 8.216, 10.536], [5.797, 2.002, 6.289], [1.683, 7.409, 17.363], [2.737, 7.598, 8.089], [9.898, 2.016, 5.78], [8.523, 3.768, 21.207], [9.997, 10.768, 22.591], [1.628, 9.516, 14.761], [9.999, 3.768, 22.592], [2.16, 9.017, 21.488], [4.854, 9.291, 19.028], [0.793, 5.516, 22.959], [3.273, 7.267, 21.204], [7.859, 10.882, 17.389], [5.994, 7.269, 21.01], [8.852, 2.019, 23.02], [3.6, 5.518, 23.018], [8.521, 7.271, 21.208], [2.339, 10.802, 17.587], [6.102, 3.582, 18.833], [3.26, 8.821, 18.044], [0.792, 9.018, 22.962], [6.496, 6.03, 16.961], [5.993, 10.768, 21.01], [6.312, 10.732, 18.838], [4.807, 7.126, 14.806], [10.778, 7.342, 18.807], [0.746, 3.767, 21.004], [6.041, 2.017, 22.967], [3.275, 3.768, 21.203], [8.852, 9.02, 23.02], [4.747, 3.766, 22.594], [4.483, 4.163, 17.604], [7.41, 2.019, 21.495], [3.599, 2.018, 23.017], [10.029, 5.315, 18.521], [9.216, 8.745, 15.646], [7.412, 5.519, 21.494], [7.534, 1.83, 14.962], [6.199, 7.346, 18.697], [0.799, 10.857, 18.897], [0.744, 10.766, 21.005], [7.452, 3.555, 17.323], [0.744, 7.268, 21.005], [8.853, 5.52, 23.019], [1.114, 0.765, 14.392], [7.408, 9.019, 21.497], [2.162, 5.516, 21.488], [5.496, 4.003, 14.496], [5.062, 5.402, 15.733], [3.321, 2.093, 17.188], [6.962, 5.458, 19.352], [4.744, 10.767, 22.595], [8.811, 7.25, 17.954], [9.27, 8.202, 13.247], [1.915, 3.781, 17.38], [8.472, 5.421, 17.027], [2.161, 2.018, 21.488], [9.997, 7.268, 22.591], [10.125, 1.956, 18.263], [6.041, 5.517, 22.964], [2.982, 5.535, 15.892], [4.744, 7.266, 22.594], [5.996, 3.767, 21.01], [8.741, 2.091, 16.584], [7.364, 9.006, 19.415], [9.909, 0.957, 15.273], [3.599, 9.018, 23.016], [10.08, 9.324, 18.382], [0.792, 2.019, 22.959], [7.222, 2.004, 19.451], [1.948, 5.476, 19.364], [1.963, 2.095, 19.41], [0.619, 3.673, 18.912], [3.272, 10.768, 21.204], [8.521, 10.769, 21.207], [6.04, 9.018, 22.969], [8.47, 9.036, 17.375], [6.552, 8.634, 17.077], [5.52, 8.707, 15.511], [8.207, 10.233, 14.287], [1.999, 4.602, 12.663], [9.786, 3.893, 16.222], [3.044, 5.466, 17.877], [7.736, 6.032, 12.026], [2.487, 7.651, 15.191], [3.829, 9.037, 16.203], [8.6, 6.24, 15.212], [6.235, 9.887, 14.428], [1.959, 2.35, 15.228], [10.106, 8.919, 11.407], [1.789, 8.99, 19.448], [4.238, 6.911, 18.208], [4.91, 1.75, 18.448], [4.494, 1.624, 15.745], [5.805, 2.217, 14.701], [1.19, 4.351, 15.403]]}, "run_times": ["melt and quench of 2 cells with the learned potential PET-MAD, 64 runs (164 atoms): 2,019 to 6,539 s each on 4 vCPUs (AMD EPYC, Intel Xeon).", "r²SCAN relaxation, 128 runs (164 atoms): 152 to 1,283 s each on 16 vCPUs (AMD EPYC, Intel Xeon).", "HSE06 single point, 3 runs (164 atoms): 629 to 732 s each on 16 vCPUs (AMD EPYC)."]}